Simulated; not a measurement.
{"formula": "NaEuIrH6", "space_group": "F-43m", "property": "magnetic ground state among collinear orders", "method": {"name": "r²SCAN", "program": "dft", "known_error": "On compounds whose moments are Eu's in our tests, it told rightly whether a magnet has a net moment or is an antiferromagnet in 40 of 65, gave a net moment to 25 of the 51 antiferromagnets, and gave moments to all 6 that have no magnetic order. Its competing phases and elements may have used any of our builds. Put on one zero, their energies agreed within 0.13 meV per atom in nine of ten, but about one magnetic run in fifty ended in another state."}, "notes": ["The moments are spins alone, and a site's is that within a sphere whose radius is about 0.4 of its atom's shortest bond.", "The values with spin–orbit coupling rest on a further run, with no atom moved and the spins started along c. All the others leave it out.", "r²SCAN can make the volume of a compound of divalent Eu 5% too small.", "r²SCAN puts europium's filled 4f states too high, so the real gap may be much wider than r²SCAN's.", "With spin–orbit coupling a gap in r²SCAN is usually too narrow, so it needn't be nearer the real one than the gap without."], "caution": "Some of these results are doubtful; see the notes after them.", "values": {"magnetic_order": "ferromagnetic", "kind_of_order_is_decided_in_this_method": true, "net_moment_μB_per_formula_unit": 7.0, "magnetisation_T": 0.82, "site_moments_μB": {"Eu": 6.75}, "with_spin_orbit": {"sizes_of_spin_moments_μB": {"Eu": 6.72}, "net_spin_moment_μB_per_formula_unit": 6.98}, "without_it_on_the_same_k_points": {"sizes_of_spin_moments_μB": {"Eu": 6.75}, "net_spin_moment_μB_per_formula_unit": 7.0}, "list_of_orders": [{"order": "parallel spins", "energy_meV_per_magnetic_atom": 0}, {"order": "spins opposed in half of the Eu–Eu pairs at 5.21 Å and all at 7.37 Å", "energy_meV_per_magnetic_atom": 3.4}, {"order": "spins opposed in half of the Eu–Eu pairs at 5.21 Å and 2/3 at 7.37 Å", "energy_meV_per_magnetic_atom": 3.5}, {"order": "spins opposed in 2/3 of the Eu–Eu pairs at 5.21 Å and 1/3 at 7.37 Å", "energy_meV_per_magnetic_atom": 4.6}]}, "structure": {"cell": {"a": 7.366}, "sites": [["Na", "4a", 0, 0, 0], ["Eu", "4b", 0.5, 0.5, 0.5], ["Ir", "4c", 0.25, 0.25, 0.25], ["H", "24g", 0.0227, 0.25, 0.25]], "relaxed_in": "r²SCAN", "starting_structure": "a calculated one, made by putting other elements into a structure from the Materials Project or the Crystallography Open Database and relaxing it with the learned potential PET-OMat"}, "ground_state": {"method": "r²SCAN", "program": "dft", "energy_above_hull_meV_per_atom": 0}, "notes_on_the_results": {"notes": ["By their coarse meshes of k-points, the list's energies can be several meV off.", "This is the lowest state found from five collinear starts. The list's distances and energies, per Eu, are from rougher runs with fewer k-points, on the structure relaxed from parallel spins. With the full k-points, and relaxed only where that promised a gain, the best other state lies 3.4 meV per Eu higher. The list leaves out further states, from +4.6 up."]}}